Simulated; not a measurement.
{"formula": "Pt3Bi2Se2", "space_group": "I2_13", "property": "Raman spectrum", "method": {"name": "harmonic modes at Γ, from force constants by perturbation theory in r²SCAN", "program": "The DFT code, with our own scripts for the modes and their symmetries", "known_error": "In our tests on 8 metals, half of 23 measured Raman lines were met within 2.1%, but three were 13 to 15% off."}, "notes": ["Only a few kinds of bond are examined in naming a mode's motion, so it may also stretch others.", "The lines' areas aren't calculated.", "The k-points can move a metal's low modes far: in our tests a denser mesh raised one by half in one metal, and made a large imaginary one real in another.", "The vibrations are calculated without spin–orbit coupling, which can shift them with such heavy atoms."], "caution": "Some of these results are doubtful; see the notes after them.", "values": {"lines_allowed_by_symmetry": 16, "strongest_line_cm-1": null, "strongest_line_percent_of_area": null, "strongest_line_efficiency_1e-9_per_cm_per_sr": null, "total_efficiency_1e-9_per_cm_per_sr": null, "lines": [{"frequency_cm-1": 15, "symmetry": "T", "kinetic_energy_and_motion": "Pt 66%, Bi 20%"}, {"frequency_cm-1": 43, "symmetry": "T", "kinetic_energy_and_motion": "Bi 47%, Pt 36%, Se 17%"}, {"frequency_cm-1": 46, "symmetry": "E", "kinetic_energy_and_motion": "Pt 70%, Bi 29%"}, {"frequency_cm-1": 54, "symmetry": "T", "kinetic_energy_and_motion": "Bi 50%, Pt 38%"}, {"frequency_cm-1": 57, "symmetry": "A", "kinetic_energy_and_motion": "Bi 98%"}, {"frequency_cm-1": 75, "symmetry": "T", "kinetic_energy_and_motion": "Pt 71%, Se 19%"}, {"frequency_cm-1": 83, "symmetry": "A", "kinetic_energy_and_motion": "Pt 98%"}, {"frequency_cm-1": 87, "symmetry": "T", "kinetic_energy_and_motion": "Pt 83%"}, {"frequency_cm-1": 98, "symmetry": "T", "kinetic_energy_and_motion": "Bi 70%, Pt 29%"}, {"frequency_cm-1": 107, "symmetry": "E", "kinetic_energy_and_motion": "Bi 69%, Pt 30%"}, {"frequency_cm-1": 111, "symmetry": "T", "kinetic_energy_and_motion": "Bi 50%, Pt 50%"}, {"frequency_cm-1": 200, "symmetry": "E", "kinetic_energy_and_motion": "Se 97%; stretches Pt–Se"}, {"frequency_cm-1": 205, "symmetry": "T", "kinetic_energy_and_motion": "Se 93%; stretches Pt–Se"}, {"frequency_cm-1": 214, "symmetry": "T", "kinetic_energy_and_motion": "Se 62%, Pt 38%; stretches Pt–Se"}, {"frequency_cm-1": 220, "symmetry": "T", "kinetic_energy_and_motion": "Se 66%, Pt 34%; stretches Pt–Se"}, {"frequency_cm-1": 223, "symmetry": "A", "kinetic_energy_and_motion": "Se 99%; stretches Pt–Se"}], "optical_modes_by_where_symmetry_allows_them": {"Raman": "3A + 3E", "Raman and infrared": "10T"}}, "structure": {"cell": {"a": 8.608}, "sites": [["Pt", "12b", 0.2969, 0, 0.25], ["Bi", "8a", 0.0173, 0.0173, 0.0173], ["Se", "8a", 0.2821, 0.2821, 0.2821]], "relaxed_in": "r²SCAN", "starting_structure": "a calculated one from the Materials Project"}, "ground_state": {"method": "r²SCAN", "program": "dft", "energy_above_hull_meV_per_atom": 22, "magnetic_order": "none"}, "notes_on_the_results": {"notes": ["In r²SCAN the crystal has no gap, so any laser would be in resonance.", "The lowest frequency is too near zero to tell whether the crystal would distort, since for such a vibration a real one under 20 cm⁻¹ can't be told from an imaginary one.", "Its harmonic spectrum, by frozen waves, has a mode of 13i cm⁻¹ at H, so the crystal may distort at 0 K, and all of this is for the undistorted structure.", "The remaining notes are on the crystal's structure and ground state.", "Learned potentials relaxed some other structures of this formula and put them higher, and DFT didn't calculate them, so one may still be lower."]}, "run_times": {"this_property": ["r²SCAN DFPT Γ-point phonons with their ground state (14 atoms, 256 k-points): 22 min on 16 vCPUs (AMD EPYC)."]}}